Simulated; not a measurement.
{"formula": "Al17O21N3", "space_group": "P1", "property": "point defect", "of": {"defect": "Al vacancy", "site": ["Al", "1a", 0.0035, 0.9971, 0.5058]}, "method": {"name": "HSE06 supercell at one k-point, with the atoms held where r²SCAN left them after a search in PBEsol, and corrected for its size", "program": "VASP 6.6.1, with our DFT code for the band gap and the permittivities, and pydefect 0.10.1 for the correction", "known_error": "This sort of defect wasn't checked systematically, but donors' levels deeper than 0.1 eV were 0.3 eV from measured ones on average, and anion vacancies' 0.5 eV; it binds localised holes less deeply than our study in r²SCAN, by up to 2 eV in the widest gaps."}, "notes": ["Charges from +1 to −3 were calculated, in a supercell of 82 atoms whose images lie 9.6 Å apart. There, at one mean-value k-point, away from Γ, VASP relaxed 50 defect structures with PBEsol, and then, with r²SCAN, the best at each charge that the defect held. A relaxation stops, often at its first step in the second functional, once it is predicted to gain under 4 meV more in the first or 8 meV in the second, and that gain is counted. One that runs out of steps may have up to 50 meV left. The size correction (after Kumagai and Oba) uses a static permittivity of 8.9 to 9.5 by axis. Of three sites it is on the one that is lowest at a charge of −3, by 1.69 and 2.83 eV in PBEsol. Its other charges were started only there, and on another site its levels may differ. Of the 17 sites that Al has, only three were calculated.", "At a charge of −1 or above, the vacancy's holes can bond the anions around it in many ways. So further starting structures brought those anions together, or moved one towards the empty site. The most promising new structures, if any, were also relaxed in r²SCAN, and count where it finds them clearly lower. A still lower one isn't ruled out.", "The remaining notes are on the crystal's structure and ground state.", "The gap in r²SCAN is typically 20 to 30% too narrow, by our tests."], "caution": "Some of these results are doubtful; see the notes after them.", "structure": {"cell": {"a": 5.656, "b": 7.923, "c": 9.643, "alpha": 66.24, "beta": 73, "gamma": 89.6}, "sites": [["Al", "1a", 0, 0, 0], ["Al", "1a", 0.0035, 0.9971, 0.5058], ["Al", "1a", 0.0824, 0.7012, 0.8335], ["Al", "1a", 0.1705, 0.1707, 0.6706], ["Al", "1a", 0.1809, 0.6571, 0.1637], ["Al", "1a", 0.2632, 0.6252, 0.5082], ["Al", "1a", 0.3358, 0.3366, 0.8489], ["Al", "1a", 0.3517, 0.3309, 0.3306], ["Al", "1a", 0.419, 0.0327, 0.1677], ["Al", "1a", 0.5026, 0.9963, 0.5072], ["Al", "1a", 0.5951, 0.9652, 0.8413], ["Al", "1a", 0.6521, 0.6619, 0.6833], ["Al", "1a", 0.6692, 0.6589, 0.1627], ["Al", "1a", 0.744, 0.3687, 0.505], ["Al", "1a", 0.8243, 0.3295, 0.8465], ["Al", "1a", 0.8287, 0.8228, 0.3447], ["Al", "1a", 0.9233, 0.294, 0.1779], ["O", "1a", 0.0096, 0.2475, 0.0021], ["O", "1a", 0.0145, 0.2391, 0.5029], ["O", "1a", 0.1456, 0.904, 0.1723], ["O", "1a", 0.1682, 0.4164, 0.1891], ["O", "1a", 0.1678, 0.4046, 0.6833], ["O", "1a", 0.1694, 0.9242, 0.6612], ["O", "1a", 0.3206, 0.089, 0.843], ["O", "1a", 0.3272, 0.0814, 0.3427], ["O", "1a", 0.338, 0.5754, 0.8327], ["O", "1a", 0.3429, 0.5828, 0.3256], ["O", "1a", 0.4944, 0.7577, 0.0202], ["O", "1a", 0.504, 0.2407, 0.9958], ["O", "1a", 0.6619, 0.4175, 0.6837], ["O", "1a", 0.6679, 0.4205, 0.1813], ["O", "1a", 0.6804, 0.9111, 0.6662], ["O", "1a", 0.6897, 0.9046, 0.1726], ["O", "1a", 0.8415, 0.0676, 0.3468], ["O", "1a", 0.8399, 0.5764, 0.8219], ["O", "1a", 0.8477, 0.5951, 0.326], ["O", "1a", 0.9982, 0.7589, 0.5003], ["O", "1a", 1.0001, 0.7455, 0.0138], ["N", "1a", 0.4823, 0.2355, 0.5063], ["N", "1a", 0.5239, 0.7585, 0.506], ["N", "1a", 0.8615, 0.0944, 0.8359]], "relaxed_in": "r²SCAN", "starting_structure": "a calculated one from the Materials Project"}, "values": {"host_band_gap_eV": 5.87, "stable_charges": null, "transition_levels": [{"charges": "0/-1", "above_valence_band_eV": null, "below_conduction_band_eV": null}, {"charges": "-1/-2", "above_valence_band_eV": null, "below_conduction_band_eV": null}, {"charges": "-2/-3", "above_valence_band_eV": 2.07, "below_conduction_band_eV": 3.8}]}, "ground_state": {"method": "r²SCAN", "program": "our DFT code", "energy_above_hull_meV_per_atom": 52, "magnetic_order": "none"}, "notes_on_the_results": {"notes": ["VASP then ran HSE06 on two of the defect's structures and on the perfect cell, with the atoms held. Those are the states that were stable in r²SCAN or might become so, and the hybrid hasn't tested any other charge. The valence-band top is the perfect cell's highest level, moved by r²SCAN's step from its k-point to the true top, and the gap of 5.9 eV is HSE06's by our DFT code.", "As the Fermi level rises through the gap, the defect's charge seems to go from 0 to −1, then −2, then −3. (0/−1) isn't settled: at a charge of 0, a further hole may well be held like the one before it, but this method can't show by how much. (−1/−2) isn't settled: at a charge of −1, a further hole may well be held like the one before it, but this method can't show by how much. (−2/−3) lies 2.07 eV above the valence-band top and 3.80 eV below the conduction-band bottom. It isn't known whether the defect can turn positive.", "Counting from the valence-band top, the study from r²SCAN's energies, in the same gap, has (0/−1) not settled; (−1/−2) not settled; (−2/−3) at 2.67 eV. That study's energy at a charge of −2 isn't plain r²SCAN's, whose self-interaction tends to spread a carrier. The trapped hole's energy is taken from its orbital, as calculated in the same structure without that carrier. Not all of that study's levels are settled.", "At a charge of −3, its 6 nearest O (at first 1.89 to 1.94 Å away) move about 0.2 Å outwards. At a charge of −2, with one unpaired electron and 69% of the atoms' spin on one N, its 6 nearest O (at first 1.89 to 1.94 Å away) move about 0.2 Å outwards.", "With self-interaction taken out, the study in r²SCAN traps a hole 2.67 eV from the valence-band top, at a charge of −2. Methods can differ by half an eV or more on such a carrier, even on one structure.", "The study in r²SCAN has these doubts, which the hybrid hasn't tested. With the Fermi level at the valence-band top, N on Al's site and a distant vacancy of N together cost 6.2 eV less, so there this vacancy may turn into such a pair.", "HSE06 often makes so wide a gap too narrow, by a few tenths of an eV or, in the widest, by over 2 eV, so levels may lie further from one edge or both than is given, and one just inside the true gap may be missed."]}, "run_times": {"this_property": ["Our DFT code, r²SCAN single point (41 atoms, 36 k-points): 31 s on 4 vCPUs (Intel Xeon 6975P-C).", "Our DFT code, HSE06 single point with band energies (41 atoms, 16 k-points, bands at 2 k-points): 3.2 min on 16 vCPUs (AMD EPYC).", "Our DFT code, r²SCAN single point with band energies (41 atoms, 54 k-points, bands at 4 k-points): 38 s on 4 vCPUs (AMD EPYC 9R45).", "Our DFT code, r²SCAN DFPT Γ-point phonons, permittivity and Born charges with their ground state (41 atoms, 36 k-points, further k-points of its own for the field's response): 2.4 min on 16 vCPUs (AMD EPYC).", "pydefect, finite-size charge corrections, 60 runs: 2 to 3 s each on 4 vCPUs, summing to 2.3 min.", "Its runs, timed or not, include those on the perfect crystal, and the semilocal search for the defect's structures."]}}